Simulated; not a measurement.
{"formula": "ZrSnSeS3", "space_group": "Pmn2_1", "property": "refractive index and optical absorption", "method": {"name": "r²SCAN+rVV10 by independent particles, moved to HSE06's gap, without excitons, local fields, phonons or spin–orbit coupling", "program": "dft", "known_error": "In our tests on 54 crystals with direct gaps over 1.2 eV, it missed the refractive index measured below the gap by 3% on average, while Abbe numbers were about a quarter too high, and absorption near the edge was often only half the measured."}, "notes": ["Local fields would lower the index and the absorption most for light polarised perpendicular to its layers. In our tests on four layered semiconductors, that index less the one within the layers was 0.2 to 0.6 too high, so a large birefringence may be half the real one, and a small one many times too small or of the wrong sign."], "caution": "Some of these results are doubtful; see the notes after them.", "structure": {"cell": {"a": 3.697, "b": 6.5, "c": 12.033}, "sites": [["Zr", "2a", 0, 0.0896, 0], ["Sn", "2a", 0, 0.4218, 0.4836], ["Se", "2a", 0, 0.7507, 0.8563], ["S", "2a", 0, 0.0858, 0.611], ["S", "2a", 0, 0.4298, 0.1096], ["S", "2a", 0, 0.7633, 0.3734]], "relaxed_in": "r²SCAN+rVV10", "starting_structure": "a calculated one from the Open Quantum Materials Database"}, "values": {"refractive_index_at_long_wavelengths": 2.93, "electronic_permittivity": 8.59, "refractive_index_at_589_nm": 3.34, "refractive_index_at_589_nm_by_polarisation": {"along a": 3.63, "along b": 3.51, "along c": 2.86}, "birefringence_at_long_wavelengths": 0.406, "birefringence_at_589_nm": 0.771, "abbe_number": null, "onset_of_direct_absorption_at_1_per_μm_eV": 1.51, "onset_above_band_gap_eV": 0.7, "onset_of_direct_absorption_at_10_per_μm_eV": 2.06, "direct_absorption_at_589_nm_per_μm": 10, "efficiency_of_an_ideal_solar_cell_0.5_μm_thick_by_direct_absorption_percent": 14.0}, "ground_state": {"method": "r²SCAN+rVV10", "program": "dft", "energy_above_hull_meV_per_atom": 78, "magnetic_order": "none"}, "notes_on_the_results": {"notes": ["Every transition is moved up by 0.47 eV, which makes the least direct gap 1.32 eV, as in HSE06. The band gap in HSE06 is 0.81 eV, and without phonons nothing is absorbed between the two.", "The transition across r²SCAN+rVV10's least direct gap, at Γ, is weak: its Kane energy 2|p|²/m is 0.45 eV, as a mean over polarisations (0.00 along a, 0.00 along b and 1.4 along c). The first transition at that point whose mean Kane energy is 1 eV or more lies 0.18 eV higher.", "Some polarisation reaches 1 per μm at 1.40 eV, and at 1.62 eV all of them do, a spread of 0.22 eV. By axis, it is first reached at 1.62 eV along a, 1.51 eV along b and 1.40 eV along c.", "Up to 8 eV, the mean ε₂, smoothed by 0.1 eV, has peaks of 7.2 at 2.6 eV, 7.0 at 3.6 eV and 12 at 6.6 eV.", "Light of 589 nm lies above the direct gap, so the index there is the real part of a complex one, which we haven't tested and which can change fast with the wavelength. The mean index rises by 0.1270 from 656 to 486 nm, for an Abbe number of 18.5, which doesn't count, since the crystal absorbs at or near those wavelengths.", "Sunlight (AM1.5G) offers 53.9 mA/cm² above the band gap of 0.81 eV, of which a film 500 nm thick on a mirror, with no reflection at its front, absorbs 29.9 by direct transitions. With only the radiative loss of a perfect absorber with that gap, a film's efficiency would be 14.0%. With so indirect a gap a real film also absorbs with a phonon's help, as silicon does, and could be far more efficient.", "Spin–orbit coupling, which is left out, narrows the band gap by 0.05 eV, but hardly changes the least direct one.", "The onsets share the error of HSE06's gap. In our tests on 27 semiconductors to which it gave under 1 eV, HSE06 missed the measured gap by 0.2 eV on average.", "The remaining notes are on the crystal's structure and ground state.", "In r²SCAN+rVV10, a gap as narrow as this crystal's is often half the real one, or less."]}, "run_times": {"this_property": ["HSE06 single point with band energies (12 atoms, 64 k-points, bands at 2 k-points): 29 s on 16 vCPUs (AMD EPYC).", "r²SCAN+rVV10 single point with independent-particle optics (12 atoms, 112 k-points, 56-point k-mesh for the optics, 124 bands, k·p interpolation between the k-points): 67 s on 4 vCPUs (AMD EPYC).", "r²SCAN+rVV10 single point with independent-particle optics (12 atoms, 112 k-points, 1 k-point for the optics, 29 empty bands): 45 s on 4 vCPUs (AMD EPYC).", "Together these used 15 vCPU-minutes."]}}